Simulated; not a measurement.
{"formula": "Pd7AgGe2", "space_group": "I4/mmm", "property": "plasma frequency and Fermi velocity", "method": {"name": "r²SCAN", "program": "The DFT code and BoltzTraP2 26.3.1", "known_error": "In our tests on 28 metals, its plasma frequencies missed the measured ones by 13% in the median and were mostly too high, most of all in the magnets Fe and FeSn, at 1.7 and 2.6 times the measured."}, "notes": ["BoltzTraP2 interpolated the bands from 2044 irreducible k-points. The sums over the Fermi surface are at 300 K, without spin–orbit coupling. The plasma frequency is Drude's, unscreened. All electrons are taken to have one mean free path λ, which isn't calculated. Correlations that make electrons heavier are left out."], "structure": {"cell": {"a": 4.029, "c": 19.73}, "sites": [["Pd", "2a", 0, 0, 0], ["Pd", "4d", 0, 0.5, 0.25], ["Pd", "8g", 0, 0.5, 0.1013], ["Ag", "2b", 0, 0, 0.5], ["Ge", "4e", 0, 0, 0.1728]], "relaxed_in": "r²SCAN", "starting_structure": "a calculated one from the Alexandria database"}, "values": {"plasma_frequency_eV": 4.47, "rms_fermi_velocity_1e5_m_per_s": 6.25, "resistivity_times_mean_free_path_1e-16_ohm_m2": 16.5, "lowest_plasma_frequency_eV": 4.36, "highest_plasma_frequency_eV": 4.53, "resistivity_times_mean_free_path_along_best_axis_1e-16_ohm_m2": 15.3, "resistivity_times_mean_free_path_along_worst_axis_1e-16_ohm_m2": 17.2}, "ground_state": {"method": "r²SCAN", "program": "dft", "energy_above_hull_meV_per_atom": 33, "magnetic_order": "none"}, "notes_on_the_results": {"notes": ["The plasma frequency is 4.53 eV in the ab plane and 4.36 along c, with a root mean square of 4.47. On their own k-mesh, these sums have 0.31 states per eV and atom at the Fermi level.", "The resistivity times λ is 17.2 × 10⁻¹⁶ Ω m² in the ab plane and 15.3 along c, with a harmonic mean of 16.5."]}, "run_times": {"this_property": ["r²SCAN single point with band energies (10 atoms, 288 k-points, bands at 60 k-points): 20 s on 4 vCPUs (Intel Xeon).", "r²SCAN single point with band energies, 10 runs (10 atoms, 288 k-points): from 10 s (bands at 157 k-points) to 31 s (bands at 918 k-points) on 16 vCPUs, summing to 3.5 min.", "BoltzTraP2, band interpolation and Boltzmann transport, 5 runs (10 atoms, 6 bands): from 8 s (157 irreducible k-points) to 40 s (2,044 irreducible k-points) on 4 vCPUs (AMD EPYC), summing to 82 s.", "Together these used 63 vCPU-minutes."]}}